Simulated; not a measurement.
{"formula": "Ni9Sn2S2", "space_group": "I-4m2", "property": "Mössbauer parameters", "of": {"nucleus": "119Sn"}, "method": {"name": "r²SCAN", "program": "dft", "known_error": "In our tests its isomer shifts missed 27 measured ones by 0.12 mm/s on average, and its splittings were typically a quarter off, and too large for tin(II)."}, "notes": ["The parameters are for atoms at rest. Velocities are for the γ ray of 23.87 keV. The splitting has the sign of eQVzz, for the excited level's tabulated quadrupole moment Q of −132 mb (Stone, IAEA, INDC(NDS)-0833, 2021).", "The isomer shift is against CaSnO₃ or SnO₂, from the density at the nucleus by a straight line that is fitted to the measured shifts of 27 sites. How well it ranks similar crystals hasn't been tested.", "Spin–orbit coupling is left out, which can move the gradients at and beside Sn. In our tests it moved some heavy elements' by next to nothing, and Bi's in Bi₂Se₃ by over half.", "Where the asymmetry is near 1, the signs and Vzz's axis say little."], "values": {"sites": {"Sn": {"isomer_shift_mm_per_s": 1.35, "quadrupole_splitting_mm_per_s": 0.1, "Vzz_1e21_V_per_m2": -1.1, "asymmetry": 0.86, "Vzz_axis": "along c"}}}, "structure": {"cell": {"a": 3.677, "c": 24.829}, "sites": [["Ni", "2a", 0, 0, 0], ["Ni", "4e", 0, 0, 0.1007], ["Ni", "4e", 0, 0, 0.25], ["Ni", "4e", 0, 0, 0.4009], ["Ni", "4f", 0, 0.5, 0.1774], ["Sn", "4f", 0, 0.5, 0.6747], ["S", "4f", 0, 0.5, 0.0501]], "relaxed_in": "r²SCAN", "starting_structure": "a calculated one from the Materials Project"}, "ground_state": {"method": "r²SCAN", "program": "dft", "energy_above_hull_meV_per_atom": 8, "magnetic_order": "none"}, "notes_on_the_results": {"notes": ["At Sn, a coarser mesh of k-points changes the quadrupole splitting by 0.01 mm/s.", "By Löwdin's projections, Sn's valence shell holds 1.45 s and 3.10 p electrons, of which the p orbital along the axis of Vzz holds 1.06 electrons, and the two across it 1.02 each on average. These counts move charge from anions to cations, so they compare only between sites with like neighbours, and to about 0.03 electron. In our tests an imbalance of under 0.2 electron followed the gradient poorly. In a few test crystals an s electron was worth about +3.6 mm/s of shift, and a p electron −0.4."]}, "run_times": {"this_property": ["r²SCAN single point with electric field gradients (13 atoms, 1,152 k-points): 27 s on 16 vCPUs (AMD EPYC).", "r²SCAN single point with electric field gradients (13 atoms, 512 k-points): 64 s on 4 vCPUs (AMD EPYC).", "r²SCAN single point (13 atoms, 512 k-points): 90 s on 4 vCPUs (AMD EPYC).", "Together these used 17 vCPU-minutes."]}}